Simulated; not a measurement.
{"formula": "TaFeAs", "space_group": "F-43m", "property": "elastic stiffness", "method": {"name": "r²SCAN, from the stresses under strains of about 1% with the atoms relaxed, at 0 K", "program": "dft", "known_error": "In our tests of r²SCAN on semiconductors and insulators without moments, the bulk modulus was typically 6% from the measured one (167 crystals), and the shear modulus 4%, mostly too high (57)."}, "notes": ["The constants are the independent ones, in Voigt's notation.", "The first three moduli are a polycrystal's, as Hill's means of Reuss's and Voigt's bounds, and they give the sound speeds and the Debye temperature. The hydrostatic bulk modulus is a single crystal's, in the limit of zero pressure. The minimum conductivity is Cahill's estimate of what vibrations alone would carry in the same solid fully disordered, at high temperature, and isn't the crystal's.", "An elastically stable crystal can still have unstable vibrations.", "The values leave out spin–orbit coupling.", "The remaining notes are on the crystal's structure and ground state.", "r²SCAN puts the magnetic metals Cr, Fe and Co too low in energy beside many of their compounds, so one that has been made can seem unstable, most of all where that element is among its competing phases.", "The gap in r²SCAN is typically 20 to 30% too narrow, by our tests."], "structure": {"cell": {"a": 5.658}, "sites": [["Ta", "4a", 0, 0, 0], ["Fe", "4c", 0.25, 0.25, 0.25], ["As", "4b", 0.5, 0.5, 0.5]], "relaxed_in": "r²SCAN", "starting_structure": "a calculated one from the Alexandria database"}, "values": {"bulk_modulus_GPa": 213, "shear_modulus_GPa": 110, "young_modulus_GPa": 281, "poisson_ratio": 0.28, "elastically_stable": true, "elastic_constants_GPa": {"C11": 365, "C12": 136, "C44": 107}, "density_g_per_cm3": 11.4, "hydrostatic_bulk_modulus_GPa": 213, "bulk_modulus_bounds_GPa": [213, 213], "shear_modulus_bounds_GPa": [110, 110], "universal_anisotropy_index": 0.01, "bulk_over_shear_modulus": 1.93, "young_moduli_along_x_y_z_GPa": [291, 291, 291], "linear_compressibilities_along_x_y_z_per_TPa": [1.57, 1.57, 1.57], "longitudinal_sound_speed_km_per_s": 5.61, "transverse_sound_speed_km_per_s": 3.1, "mean_sound_speed_km_per_s": 3.46, "debye_temperature_K": 416, "minimum_lattice_thermal_conductivity_W_per_m_K": 1.1}, "ground_state": {"method": "r²SCAN", "program": "dft", "energy_above_hull_meV_per_atom": 53, "magnetic_order": "none"}, "run_times": {"this_property": ["r²SCAN relaxation in a fixed cell for the elastic constants, 2 runs (3 atoms, 7×7×7 k-mesh): 14 s (3 steps) and 15 s (4 steps) on 4 vCPUs (Intel Xeon)."]}}